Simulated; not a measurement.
{"series": "Dopants on 1.56% of the Ga sites of GaSb (2.7×10²⁰ cm⁻³)", "what_changes": "the dopant", "about": "These values are gathered from the members' own records, and the series may have further members that aren't given here. A pair of members is compared in the methods that have both. The methods disagree on it if two put it in opposite orders, each by more than any stated margin, and it's otherwise too close to tell if one is within that margin. Signs are counted likewise. A percentage is null where the mean size is within the margin. Agreement between methods doesn't show that they're right.", "quantities": [{"quantity": "free electrons for each dopant, with holes negative", "methods_and_checks": ["Plane-wave PAW calculations in VASP 6.6.1 (our patched build) of ordered supercells with the undoped lattice, on r²SCAN's structures (with rVV10 in a layered host), with no spin–orbit coupling. Our own script unfolds their bands onto the host's."], "members": [{"member": "Be", "r²SCAN": -1.0, "TASK": -1.0, "LAK": -1.0}, {"member": "C", "note": "In r²SCAN, TASK and LAK a band edge isn't well defined.", "r²SCAN": 0.0, "TASK": 0.0, "LAK": 0.0}, {"member": "Mg", "r²SCAN": -1.0, "TASK": -1.0, "LAK": -1.0}, {"member": "Si", "r²SCAN": 1.0, "TASK": 1.0, "LAK": 1.0}, {"member": "Zn", "r²SCAN": -1.0, "TASK": -1.0, "LAK": -1.0}, {"member": "Ge", "note": "In r²SCAN, TASK and LAK a band edge isn't well defined.", "r²SCAN": 1.0, "TASK": 1.0, "LAK": 1.0}, {"member": "Cd", "r²SCAN": -1.0, "TASK": -1.0, "LAK": -1.0}, {"member": "Sn", "r²SCAN": 1.0, "TASK": 1.0, "LAK": 1.0}], "agreement": {"margin": 0.15, "all methods": {"on_each_member's_sign": {"agree": 7, "disagree": 0, "too_close_to_tell": 1}, "on_each_pair's_order": {"agree": 19, "disagree": 0, "too_close_to_tell": 9}}, "TASK against r²SCAN": {"on_each_member's_sign": {"agree": 7, "disagree": 0, "too_close_to_tell": 1}, "on_each_pair's_order": {"agree": 19, "disagree": 0, "too_close_to_tell": 9}, "mean_difference": 0.0, "mean_absolute_difference_as_percent_of_the_mean_size": 0.0, "mean_absolute_difference_in_changes_between_members_as_percent_of_their_mean_size": 0.0}, "LAK against r²SCAN": {"on_each_member's_sign": {"agree": 7, "disagree": 0, "too_close_to_tell": 1}, "on_each_pair's_order": {"agree": 19, "disagree": 0, "too_close_to_tell": 9}, "mean_difference": 0.0, "mean_absolute_difference_as_percent_of_the_mean_size": 0.0, "mean_absolute_difference_in_changes_between_members_as_percent_of_their_mean_size": 0.0}}}, {"quantity": "the change in the gap between the host's band edges, at the undoped lattice, in eV", "methods_and_checks": ["Plane-wave PAW calculations in VASP 6.6.1 (our patched build) of ordered supercells with the undoped lattice, on r²SCAN's structures (with rVV10 in a layered host), with no spin–orbit coupling. Our own script unfolds their bands onto the host's. None of these functionals has the carriers' dynamical screening, which narrows a real doped crystal's gap, and only the hybrid has part of their exchange. The gap's narrowing by carriers missed our check: for Si in β-Ga₂O₃ and Zn in GaAs, HSE06 gave only about 12% of that inferred from measurements, and the meta-GGAs about 5%. For 11 isovalent dopants in tetrahedral hosts and In₂O₃, HSE06's change of gap, with the lattice free, always had the measured sign, and a median error of 0.02 eV, or 18% (15 to 34% in the meta-GGAs). It missed our check on the differences between one host's dopants. The array's shape matters. For 147 dopants in two shapes of cell, scaled to one concentration, r²SCAN's change of gap differed by a median of 0.012 eV (28% of it), and for one in ten by over 0.04 eV, or more than its own size. The edges are the host's own, at Γ and at Γ, and each is the mean of any states that the dopant splits, at one k-point of the cell. Its own states, a split-off one or another valley may lie further into the gap."], "members": [{"member": "Be", "r²SCAN": 0.013, "TASK": 0.003, "LAK": 0.007}, {"member": "C", "note": "In r²SCAN, TASK and LAK a band edge isn't well defined."}, {"member": "Mg", "r²SCAN": 0.003, "TASK": -0.003, "LAK": -0.003}, {"member": "Si", "r²SCAN": -0.065, "TASK": -0.07, "LAK": -0.09}, {"member": "Zn", "r²SCAN": -0.007, "TASK": -0.019, "LAK": -0.013}, {"member": "Ge", "note": "In r²SCAN, TASK and LAK a band edge isn't well defined."}, {"member": "Cd", "r²SCAN": -0.027, "TASK": -0.039, "LAK": -0.036}, {"member": "Sn", "r²SCAN": -0.015, "TASK": -0.043, "LAK": -0.028}], "agreement": {"margin": 0.01, "all methods": {"on_each_member's_sign": {"agree": 3, "disagree": 0, "too_close_to_tell": 3}, "on_each_pair's_order": {"agree": 11, "disagree": 0, "too_close_to_tell": 4}}, "TASK against r²SCAN": {"on_each_member's_sign": {"agree": 3, "disagree": 0, "too_close_to_tell": 3}, "on_each_pair's_order": {"agree": 11, "disagree": 0, "too_close_to_tell": 4}, "mean_difference": -0.0122, "mean_absolute_difference_as_percent_of_the_mean_size": 56.2, "mean_absolute_difference_in_changes_between_members_as_percent_of_their_mean_size": 27.7}, "LAK against r²SCAN": {"on_each_member's_sign": {"agree": 3, "disagree": 0, "too_close_to_tell": 3}, "on_each_pair's_order": {"agree": 11, "disagree": 0, "too_close_to_tell": 4}, "mean_difference": -0.0108, "mean_absolute_difference_as_percent_of_the_mean_size": 50.0, "mean_absolute_difference_in_changes_between_members_as_percent_of_their_mean_size": 24.4}}}, {"quantity": "the change in the gap once the lattice is free, in eV", "methods_and_checks": ["Plane-wave PAW calculations in VASP 6.6.1 (our patched build) of ordered supercells with the undoped lattice, on r²SCAN's structures (with rVV10 in a layered host), with no spin–orbit coupling. Our own script unfolds their bands onto the host's. None of these functionals has the carriers' dynamical screening, which narrows a real doped crystal's gap, and only the hybrid has part of their exchange. The gap's narrowing by carriers missed our check: for Si in β-Ga₂O₃ and Zn in GaAs, HSE06 gave only about 12% of that inferred from measurements, and the meta-GGAs about 5%. For 11 isovalent dopants in tetrahedral hosts and In₂O₃, HSE06's change of gap, with the lattice free, always had the measured sign, and a median error of 0.02 eV, or 18% (15 to 34% in the meta-GGAs). It missed our check on the differences between one host's dopants. The array's shape matters. For 147 dopants in two shapes of cell, scaled to one concentration, r²SCAN's change of gap differed by a median of 0.012 eV (28% of it), and for one in ten by over 0.04 eV, or more than its own size. The edges are the host's own, at Γ and at Γ, and each is the mean of any states that the dopant splits, at one k-point of the cell. Its own states, a split-off one or another valley may lie further into the gap. To that is added the undoped host's change of gap, in r²SCAN, under the strain that would free the doped cell."], "members": [{"member": "Be", "r²SCAN": 0.046, "TASK": 0.036, "LAK": 0.04}, {"member": "C", "note": "In r²SCAN, TASK and LAK a band edge isn't well defined."}, {"member": "Mg", "r²SCAN": -0.013, "TASK": -0.02, "LAK": -0.019}, {"member": "Zn", "r²SCAN": 0.001, "TASK": -0.012, "LAK": -0.006}, {"member": "Cd", "r²SCAN": -0.044, "TASK": -0.057, "LAK": -0.054}], "agreement": {"margin": 0.01, "all methods": {"on_each_member's_sign": {"agree": 3, "disagree": 0, "too_close_to_tell": 1}, "on_each_pair's_order": {"agree": 5, "disagree": 0, "too_close_to_tell": 1}}, "TASK against r²SCAN": {"on_each_member's_sign": {"agree": 3, "disagree": 0, "too_close_to_tell": 1}, "on_each_pair's_order": {"agree": 5, "disagree": 0, "too_close_to_tell": 1}, "mean_difference": -0.0108, "mean_absolute_difference_as_percent_of_the_mean_size": 41.3, "mean_absolute_difference_in_changes_between_members_as_percent_of_their_mean_size": 7.4}, "LAK against r²SCAN": {"on_each_member's_sign": {"agree": 3, "disagree": 0, "too_close_to_tell": 1}, "on_each_pair's_order": {"agree": 6, "disagree": 0}, "mean_difference": -0.00725, "mean_absolute_difference_as_percent_of_the_mean_size": 27.9, "mean_absolute_difference_in_changes_between_members_as_percent_of_their_mean_size": 4.6}}}, {"quantity": "the Fermi level's depth into the valence band, in eV", "methods_and_checks": ["Plane-wave PAW calculations in VASP 6.6.1 (our patched build) of ordered supercells with the undoped lattice, on r²SCAN's structures (with rVV10 in a layered host), with no spin–orbit coupling. Our own script unfolds their bands onto the host's. The rise of the absorption edge, or of the Fermi level over the valence edge, missed our check: for 10 donors in oxides and GaN, HSE06's was always above the measured one, by a median of 0.24 eV, or 82%, and the meta-GGAs' by 0.23 to 0.29 eV. It had the right order in 39 of the 41 pairs of one lab's samples that differ by over 0.05 eV. Between two shapes of cell, for 120 donors and acceptors in r²SCAN, the dopant's effect on the Fermi level differed by a median of 0.006 eV (2% of its depth), and for one in ten by over 0.04 eV (9%). Its effect on the mass differed by under 4% of the mass for nine in ten."], "members": [{"member": "Be", "r²SCAN": 0.162, "TASK": 0.174, "LAK": 0.162}, {"member": "Mg", "r²SCAN": 0.158, "TASK": 0.17, "LAK": 0.159}, {"member": "Zn", "r²SCAN": 0.162, "TASK": 0.173, "LAK": 0.162}, {"member": "Cd", "r²SCAN": 0.16, "TASK": 0.17, "LAK": 0.159}], "agreement": {"margin": 0.03, "all methods": {"on_each_member's_sign": {"agree": 4, "disagree": 0}, "on_each_pair's_order": {"agree": 0, "disagree": 0, "too_close_to_tell": 6}}, "TASK against r²SCAN": {"on_each_member's_sign": {"agree": 4, "disagree": 0}, "on_each_pair's_order": {"agree": 0, "disagree": 0, "too_close_to_tell": 6}, "mean_difference": 0.0112, "mean_absolute_difference_as_percent_of_the_mean_size": 7.0, "mean_absolute_difference_in_changes_between_members_as_percent_of_their_mean_size": null}, "LAK against r²SCAN": {"on_each_member's_sign": {"agree": 4, "disagree": 0}, "on_each_pair's_order": {"agree": 0, "disagree": 0, "too_close_to_tell": 6}, "mean_difference": 0.0, "mean_absolute_difference_as_percent_of_the_mean_size": 0.3, "mean_absolute_difference_in_changes_between_members_as_percent_of_their_mean_size": null}}}, {"quantity": "the holes' optical mass, in free electron masses", "methods_and_checks": ["Plane-wave PAW calculations in VASP 6.6.1 (our patched build) of ordered supercells with the undoped lattice, on r²SCAN's structures (with rVV10 in a layered host), with no spin–orbit coupling. Our own script unfolds their bands onto the host's. The masses missed our check against measured plasma energies: for 10 pairs of host and dopant, HSE06's median error was 32%, and the meta-GGAs' 19 to 34%. In HSE06, Mo in In₂O₃ got no mass, and counts as a miss. P in Ge was within 1%, Sn in In₂O₃ about 10% too light, C in GaAs 45% too heavy, and Nb in SrTiO₃ 65% too light. Two labs' masses for Al in ZnO themselves differ by a factor of 1.8. Between two shapes of cell, for 120 donors and acceptors in r²SCAN, the dopant's effect on the Fermi level differed by a median of 0.006 eV (2% of its depth), and for one in ten by over 0.04 eV (9%). Its effect on the mass differed by under 4% of the mass for nine in ten."], "members": [{"member": "Be", "r²SCAN": 0.298, "TASK": 0.287, "LAK": 0.304}, {"member": "Mg", "r²SCAN": 0.304, "TASK": 0.294, "LAK": 0.311}, {"member": "Zn", "r²SCAN": 0.298, "TASK": 0.288, "LAK": 0.305}, {"member": "Cd", "r²SCAN": 0.303, "TASK": 0.294, "LAK": 0.312}], "agreement": {"margin": 0.02, "all methods": {"on_each_member's_sign": {"agree": 4, "disagree": 0}, "on_each_pair's_order": {"agree": 0, "disagree": 0, "too_close_to_tell": 6}}, "TASK against r²SCAN": {"on_each_member's_sign": {"agree": 4, "disagree": 0}, "on_each_pair's_order": {"agree": 0, "disagree": 0, "too_close_to_tell": 6}, "mean_difference": -0.01, "mean_absolute_difference_as_percent_of_the_mean_size": 3.3, "mean_absolute_difference_in_changes_between_members_as_percent_of_their_mean_size": null}, "LAK against r²SCAN": {"on_each_member's_sign": {"agree": 4, "disagree": 0}, "on_each_pair's_order": {"agree": 0, "disagree": 0, "too_close_to_tell": 6}, "mean_difference": 0.00725, "mean_absolute_difference_as_percent_of_the_mean_size": 2.4, "mean_absolute_difference_in_changes_between_members_as_percent_of_their_mean_size": null}}}, {"quantity": "the holes' optical mass over that of the undoped host's rigid bands with as many, less one, in %", "methods_and_checks": ["Plane-wave PAW calculations in VASP 6.6.1 (our patched build) of ordered supercells with the undoped lattice, on r²SCAN's structures (with rVV10 in a layered host), with no spin–orbit coupling. Our own script unfolds their bands onto the host's. Between two shapes of cell, for 120 donors and acceptors in r²SCAN, the dopant's effect on the Fermi level differed by a median of 0.006 eV (2% of its depth), and for one in ten by over 0.04 eV (9%). Its effect on the mass differed by under 4% of the mass for nine in ten."], "members": [{"member": "Be", "r²SCAN": 1.0, "TASK": 1.0, "LAK": 1.0}, {"member": "Mg", "r²SCAN": 3.0, "TASK": 3.0, "LAK": 3.0}, {"member": "Zn", "r²SCAN": 1.0, "TASK": 1.0, "LAK": 1.0}, {"member": "Cd", "r²SCAN": 3.0, "TASK": 3.0, "LAK": 3.0}], "agreement": {"margin": 8.0, "all methods": {"on_each_member's_sign": {"agree": 0, "disagree": 0, "too_close_to_tell": 4}, "on_each_pair's_order": {"agree": 0, "disagree": 0, "too_close_to_tell": 6}}, "TASK against r²SCAN": {"on_each_member's_sign": {"agree": 0, "disagree": 0, "too_close_to_tell": 4}, "on_each_pair's_order": {"agree": 0, "disagree": 0, "too_close_to_tell": 6}, "mean_difference": 0.0, "mean_absolute_difference_as_percent_of_the_mean_size": null, "mean_absolute_difference_in_changes_between_members_as_percent_of_their_mean_size": null}, "LAK against r²SCAN": {"on_each_member's_sign": {"agree": 0, "disagree": 0, "too_close_to_tell": 4}, "on_each_pair's_order": {"agree": 0, "disagree": 0, "too_close_to_tell": 6}, "mean_difference": 0.0, "mean_absolute_difference_as_percent_of_the_mean_size": null, "mean_absolute_difference_in_changes_between_members_as_percent_of_their_mean_size": null}}}, {"quantity": "the rise of the vertical absorption edge with holes, at the undoped lattice, in eV", "methods_and_checks": ["Plane-wave PAW calculations in VASP 6.6.1 (our patched build) of ordered supercells with the undoped lattice, on r²SCAN's structures (with rVV10 in a layered host), with no spin–orbit coupling. Our own script unfolds their bands onto the host's. None of these functionals has the carriers' dynamical screening, which narrows a real doped crystal's gap, and only the hybrid has part of their exchange. The rise of the absorption edge, or of the Fermi level over the valence edge, missed our check: for 10 donors in oxides and GaN, HSE06's was always above the measured one, by a median of 0.24 eV, or 82%, and the meta-GGAs' by 0.23 to 0.29 eV. It had the right order in 39 of the 41 pairs of one lab's samples that differ by over 0.05 eV."], "members": [{"member": "Be", "r²SCAN": 0.311, "TASK": 0.311, "LAK": 0.299}, {"member": "Mg", "r²SCAN": 0.298, "TASK": 0.3, "LAK": 0.286}, {"member": "Zn", "r²SCAN": 0.292, "TASK": 0.288, "LAK": 0.28}, {"member": "Cd", "r²SCAN": 0.269, "TASK": 0.265, "LAK": 0.253}], "agreement": {"margin": 0.03, "all methods": {"on_each_member's_sign": {"agree": 4, "disagree": 0}, "on_each_pair's_order": {"agree": 1, "disagree": 0, "too_close_to_tell": 5}}, "TASK against r²SCAN": {"on_each_member's_sign": {"agree": 4, "disagree": 0}, "on_each_pair's_order": {"agree": 1, "disagree": 0, "too_close_to_tell": 5}, "mean_difference": -0.0015, "mean_absolute_difference_as_percent_of_the_mean_size": 0.9, "mean_absolute_difference_in_changes_between_members_as_percent_of_their_mean_size": null}, "LAK against r²SCAN": {"on_each_member's_sign": {"agree": 4, "disagree": 0}, "on_each_pair's_order": {"agree": 1, "disagree": 0, "too_close_to_tell": 5}, "mean_difference": -0.013, "mean_absolute_difference_as_percent_of_the_mean_size": 4.4, "mean_absolute_difference_in_changes_between_members_as_percent_of_their_mean_size": null}}}, {"quantity": "the lattice's mean linear strain over the dopants' density, in Å³", "methods_and_checks": ["r²SCAN in VASP 6.6.1 (our patched build): the stress of an ordered supercell, relaxed at the undoped lattice, over the host's stiffness. Against measured lattices, for 17 dopants in Si, Ge, diamond, GaAs, GaSb and two oxides, the median error in the strain over the dopants' density was 0.25 Å³, or 9%, with every sign right, which passed our check. In those oxides, Nb's in SrTiO₃ was 1% too large, and Sn's in In₂O₃ 37% too small. It has no layered host."], "members": [{"member": "Be", "r²SCAN": -5.26}, {"member": "C", "note": "In r²SCAN, TASK and LAK a band edge isn't well defined.", "r²SCAN": -7.52}, {"member": "Mg", "r²SCAN": 2.56}, {"member": "Zn", "r²SCAN": -1.14}, {"member": "Cd", "r²SCAN": 2.82}]}, {"quantity": "the scattering potential for holes, in eV Å³", "methods_and_checks": ["Plane-wave PAW calculations in VASP 6.6.1 (our patched build) of ordered supercells with the undoped lattice, on r²SCAN's structures (with rVV10 in a layered host), with no spin–orbit coupling. Our own script unfolds their bands onto the host's. The array folds host states near the valence edge onto each other, and the dopant's self-consistent potential mixes them. The scattering potential is the root-mean-square matrix element between those that first become nearly level, about 0.22 eV from the edge and 0.45 Å⁻¹ apart, times the cell's volume. Where a second band is nearly level at the same wavevector, the mean includes the element with it too, which may be zero by symmetry. In the Born approximation the rate of scattering between them goes as its square. It isn't a mobility, and says nothing of scattering between other states. It's left out where the dopant mixes them strongly with further levels. It hasn't been checked against measurements."], "members": [{"member": "Be", "r²SCAN": 25.0, "TASK": 27.0, "LAK": 26.0}, {"member": "Mg", "r²SCAN": 42.0, "TASK": 40.0, "LAK": 43.0}, {"member": "Zn", "r²SCAN": 44.0, "TASK": 46.0, "LAK": 46.0}, {"member": "Cd", "r²SCAN": 69.0, "TASK": 70.0, "LAK": 72.0}], "agreement": {"margin": 10.0, "all methods": {"on_each_member's_sign": {"agree": 4, "disagree": 0}, "on_each_pair's_order": {"agree": 5, "disagree": 0, "too_close_to_tell": 1}}, "TASK against r²SCAN": {"on_each_member's_sign": {"agree": 4, "disagree": 0}, "on_each_pair's_order": {"agree": 5, "disagree": 0, "too_close_to_tell": 1}, "mean_difference": 0.75, "mean_absolute_difference_as_percent_of_the_mean_size": 3.9, "mean_absolute_difference_in_changes_between_members_as_percent_of_their_mean_size": 9.7}, "LAK against r²SCAN": {"on_each_member's_sign": {"agree": 4, "disagree": 0}, "on_each_pair's_order": {"agree": 5, "disagree": 0, "too_close_to_tell": 1}, "mean_difference": 1.75, "mean_absolute_difference_as_percent_of_the_mean_size": 3.9, "mean_absolute_difference_in_changes_between_members_as_percent_of_their_mean_size": 5.2}}}, {"quantity": "the Fermi level's depth into the conduction band, in eV", "methods_and_checks": ["Plane-wave PAW calculations in VASP 6.6.1 (our patched build) of ordered supercells with the undoped lattice, on r²SCAN's structures (with rVV10 in a layered host), with no spin–orbit coupling. Our own script unfolds their bands onto the host's. The rise of the absorption edge, or of the Fermi level over the valence edge, missed our check: for 10 donors in oxides and GaN, HSE06's was always above the measured one, by a median of 0.24 eV, or 82%, and the meta-GGAs' by 0.23 to 0.29 eV. It had the right order in 39 of the 41 pairs of one lab's samples that differ by over 0.05 eV. Between two shapes of cell, for 120 donors and acceptors in r²SCAN, the dopant's effect on the Fermi level differed by a median of 0.006 eV (2% of its depth), and for one in ten by over 0.04 eV (9%). Its effect on the mass differed by under 4% of the mass for nine in ten."], "members": [{"member": "Si", "r²SCAN": 0.467, "TASK": 0.468, "LAK": 0.415}, {"member": "Sn", "r²SCAN": 0.424, "TASK": 0.445, "LAK": 0.353}], "agreement": {"margin": 0.03, "all methods": {"on_each_member's_sign": {"agree": 2, "disagree": 0}, "on_each_pair's_order": {"agree": 0, "disagree": 0, "too_close_to_tell": 1}}, "TASK against r²SCAN": {"on_each_member's_sign": {"agree": 2, "disagree": 0}, "on_each_pair's_order": {"agree": 0, "disagree": 0, "too_close_to_tell": 1}, "mean_difference": 0.011, "mean_absolute_difference_as_percent_of_the_mean_size": 2.5, "mean_absolute_difference_in_changes_between_members_as_percent_of_their_mean_size": 46.5}, "LAK against r²SCAN": {"on_each_member's_sign": {"agree": 2, "disagree": 0}, "on_each_pair's_order": {"agree": 1, "disagree": 0}, "mean_difference": -0.0615, "mean_absolute_difference_as_percent_of_the_mean_size": 13.8, "mean_absolute_difference_in_changes_between_members_as_percent_of_their_mean_size": 44.2}}}, {"quantity": "the electrons' optical mass, in free electron masses", "methods_and_checks": ["Plane-wave PAW calculations in VASP 6.6.1 (our patched build) of ordered supercells with the undoped lattice, on r²SCAN's structures (with rVV10 in a layered host), with no spin–orbit coupling. Our own script unfolds their bands onto the host's. The masses missed our check against measured plasma energies: for 10 pairs of host and dopant, HSE06's median error was 32%, and the meta-GGAs' 19 to 34%. In HSE06, Mo in In₂O₃ got no mass, and counts as a miss. P in Ge was within 1%, Sn in In₂O₃ about 10% too light, C in GaAs 45% too heavy, and Nb in SrTiO₃ 65% too light. Two labs' masses for Al in ZnO themselves differ by a factor of 1.8. Between two shapes of cell, for 120 donors and acceptors in r²SCAN, the dopant's effect on the Fermi level differed by a median of 0.006 eV (2% of its depth), and for one in ten by over 0.04 eV (9%). Its effect on the mass differed by under 4% of the mass for nine in ten."], "members": [{"member": "Si", "r²SCAN": 0.157, "TASK": 0.163, "LAK": 0.164}, {"member": "Sn", "r²SCAN": 0.155, "TASK": 0.157, "LAK": 0.165}], "agreement": {"margin": 0.01, "all methods": {"on_each_member's_sign": {"agree": 2, "disagree": 0}, "on_each_pair's_order": {"agree": 0, "disagree": 0, "too_close_to_tell": 1}}, "TASK against r²SCAN": {"on_each_member's_sign": {"agree": 2, "disagree": 0}, "on_each_pair's_order": {"agree": 0, "disagree": 0, "too_close_to_tell": 1}, "mean_difference": 0.004, "mean_absolute_difference_as_percent_of_the_mean_size": 2.6, "mean_absolute_difference_in_changes_between_members_as_percent_of_their_mean_size": null}, "LAK against r²SCAN": {"on_each_member's_sign": {"agree": 2, "disagree": 0}, "on_each_pair's_order": {"agree": 0, "disagree": 0, "too_close_to_tell": 1}, "mean_difference": 0.0085, "mean_absolute_difference_as_percent_of_the_mean_size": 5.4, "mean_absolute_difference_in_changes_between_members_as_percent_of_their_mean_size": null}}}, {"quantity": "the electrons' optical mass over that of the undoped host's rigid bands with as many, less one, in %", "methods_and_checks": ["Plane-wave PAW calculations in VASP 6.6.1 (our patched build) of ordered supercells with the undoped lattice, on r²SCAN's structures (with rVV10 in a layered host), with no spin–orbit coupling. Our own script unfolds their bands onto the host's. Between two shapes of cell, for 120 donors and acceptors in r²SCAN, the dopant's effect on the Fermi level differed by a median of 0.006 eV (2% of its depth), and for one in ten by over 0.04 eV (9%). Its effect on the mass differed by under 4% of the mass for nine in ten."], "members": [{"member": "Si", "r²SCAN": 4.0, "TASK": 3.0, "LAK": 2.0}, {"member": "Sn", "r²SCAN": 3.0, "TASK": 0.0, "LAK": 3.0}], "agreement": {"margin": 8.0, "all methods": {"on_each_member's_sign": {"agree": 0, "disagree": 0, "too_close_to_tell": 2}, "on_each_pair's_order": {"agree": 0, "disagree": 0, "too_close_to_tell": 1}}, "TASK against r²SCAN": {"on_each_member's_sign": {"agree": 0, "disagree": 0, "too_close_to_tell": 2}, "on_each_pair's_order": {"agree": 0, "disagree": 0, "too_close_to_tell": 1}, "mean_difference": -2.0, "mean_absolute_difference_as_percent_of_the_mean_size": null, "mean_absolute_difference_in_changes_between_members_as_percent_of_their_mean_size": null}, "LAK against r²SCAN": {"on_each_member's_sign": {"agree": 0, "disagree": 0, "too_close_to_tell": 2}, "on_each_pair's_order": {"agree": 0, "disagree": 0, "too_close_to_tell": 1}, "mean_difference": -1.0, "mean_absolute_difference_as_percent_of_the_mean_size": null, "mean_absolute_difference_in_changes_between_members_as_percent_of_their_mean_size": null}}}, {"quantity": "the rise of the vertical absorption edge with electrons, at the undoped lattice, in eV", "methods_and_checks": ["Plane-wave PAW calculations in VASP 6.6.1 (our patched build) of ordered supercells with the undoped lattice, on r²SCAN's structures (with rVV10 in a layered host), with no spin–orbit coupling. Our own script unfolds their bands onto the host's. None of these functionals has the carriers' dynamical screening, which narrows a real doped crystal's gap, and only the hybrid has part of their exchange. The rise of the absorption edge, or of the Fermi level over the valence edge, missed our check: for 10 donors in oxides and GaN, HSE06's was always above the measured one, by a median of 0.24 eV, or 82%, and the meta-GGAs' by 0.23 to 0.29 eV. It had the right order in 39 of the 41 pairs of one lab's samples that differ by over 0.05 eV."], "members": [{"member": "Si", "r²SCAN": 0.417, "TASK": 0.42, "LAK": 0.339}, {"member": "Sn", "r²SCAN": 0.424, "TASK": 0.424, "LAK": 0.34}], "agreement": {"margin": 0.03, "all methods": {"on_each_member's_sign": {"agree": 2, "disagree": 0}, "on_each_pair's_order": {"agree": 0, "disagree": 0, "too_close_to_tell": 1}}, "TASK against r²SCAN": {"on_each_member's_sign": {"agree": 2, "disagree": 0}, "on_each_pair's_order": {"agree": 0, "disagree": 0, "too_close_to_tell": 1}, "mean_difference": 0.0015, "mean_absolute_difference_as_percent_of_the_mean_size": 0.4, "mean_absolute_difference_in_changes_between_members_as_percent_of_their_mean_size": null}, "LAK against r²SCAN": {"on_each_member's_sign": {"agree": 2, "disagree": 0}, "on_each_pair's_order": {"agree": 0, "disagree": 0, "too_close_to_tell": 1}, "mean_difference": -0.081, "mean_absolute_difference_as_percent_of_the_mean_size": 19.3, "mean_absolute_difference_in_changes_between_members_as_percent_of_their_mean_size": null}}}, {"quantity": "the scattering potential for electrons, in eV Å³", "methods_and_checks": ["Plane-wave PAW calculations in VASP 6.6.1 (our patched build) of ordered supercells with the undoped lattice, on r²SCAN's structures (with rVV10 in a layered host), with no spin–orbit coupling. Our own script unfolds their bands onto the host's. The array folds host states near the conduction edge onto each other, and the dopant's self-consistent potential mixes them. The scattering potential is the root-mean-square matrix element between those that first become nearly level, about 0.18 eV from the edge and 0.89 Å⁻¹ apart, times the cell's volume. Where a second band is nearly level at the same wavevector, the mean includes the element with it too, which may be zero by symmetry. In the Born approximation the rate of scattering between them goes as its square. It isn't a mobility, and says nothing of scattering between other states. It's left out where the dopant mixes them strongly with further levels. It hasn't been checked against measurements."], "members": [{"member": "Si", "r²SCAN": 130.0, "TASK": 140.0, "LAK": 140.0}, {"member": "Sn", "r²SCAN": 53.0, "TASK": 86.0, "LAK": 58.0}], "agreement": {"margin": 10.0, "all methods": {"on_each_member's_sign": {"agree": 2, "disagree": 0}, "on_each_pair's_order": {"agree": 1, "disagree": 0}}, "TASK against r²SCAN": {"on_each_member's_sign": {"agree": 2, "disagree": 0}, "on_each_pair's_order": {"agree": 1, "disagree": 0}, "mean_difference": 21.5, "mean_absolute_difference_as_percent_of_the_mean_size": 23.5, "mean_absolute_difference_in_changes_between_members_as_percent_of_their_mean_size": 29.9}, "LAK against r²SCAN": {"on_each_member's_sign": {"agree": 2, "disagree": 0}, "on_each_pair's_order": {"agree": 1, "disagree": 0}, "mean_difference": 7.5, "mean_absolute_difference_as_percent_of_the_mean_size": 8.2, "mean_absolute_difference_in_changes_between_members_as_percent_of_their_mean_size": 6.5}}}]}